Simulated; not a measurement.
{"formula": "Zr5Pt3", "space_group": "P6_3/mcm", "property": "relaxed structure and formation energy", "method": {"name": "r²SCAN", "program": "our DFT code", "known_error": "On alloys and other crystals with few anions or none in our tests, it missed measured formation enthalpies by 0.05 eV per atom and volumes by 1.5% on average. Its competing phases and elements may have used one too. Put on one zero, their energies agreed within 0.13 meV per atom in nine of ten, but about one magnetic run in fifty ended in another state."}, "notes": ["A learned potential took the relaxation's first steps, and DFT finished it. No distortion of lower symmetry was looked for, except any that an order of spins or orbitals brings, so the crystal may be unstable against one.", "The values with spin–orbit coupling rest on a further run, with no atom moved. All the others leave it out. In our tests on six compounds, our DFT code and VASP differed by 0.01 eV per atom on average in the coupling's effect on the formation energy.", "The hull is built from a list of measured and predicted phases of these elements, in the same method. Most of those were relaxed by a learned potential and then loosely by DFT, which in a few left the potential's cell as it was.", "In our tests the cohesive energies of 22 transition metals missed by 0.4 eV per atom on average, and a compound carries its elements' errors in proportion.", "The states at the Fermi level are averaged over about 0.1 eV.", "A label such as Zr1 counts that element's sites, in the structure's order.", "The formation energy is relative to ω-Zr (lower in r²SCAN than its usual form) and fcc Pt.", "Our list of phases has no other structure of this formula, so none was compared."], "structure": {"cell": {"a": 8.274, "c": 5.371}, "sites": [["Zr", "4d", "1/3", "2/3", 0], ["Zr", "6g", 0.2468, 0, 0.25], ["Pt", "6g", 0.6039, 0, 0.25]], "relaxed_in": "r²SCAN", "before_relaxation": {"source": "a calculated one from the Materials Project", "space_group": "P6_3/mcm", "cell": {"a": 8.285, "c": 5.437}, "sites": [["Zr", "4d", "1/3", "2/3", 0], ["Zr", "6g", 0.2452, 0, 0.25], ["Pt", "6g", 0.607, 0, 0.25]]}}, "values": {"formation_energy_eV_per_atom": -0.904, "energy_above_hull_meV_per_atom": 16, "cohesive_energy_eV_per_atom": 6.59, "band_gap_eV": 0.0, "states_at_fermi_level_per_eV_per_atom": 0.97, "unenhanced_sommerfeld_coefficient_mJ_per_K2_per_mol_of_atoms": 2.28, "density_g_per_cm3": 10.86, "volume_Å3_per_atom": 19.9, "magnetic_order": "none", "formation_energy_with_spin_orbit_eV_per_atom": -0.915, "band_gap_with_spin_orbit_eV": 0.0, "states_at_fermi_level_with_spin_orbit_per_eV_per_atom": 0.9, "dimensions_of_bonding": 3, "is_polar": false, "nearest_neighbours_Å": {"Zr–Zr": 2.69, "Zr–Pt": 2.87}, "neighbours": {"Zr1": "8 Zr (2 at 2.69 and 6 at 3.45 Å) and 6 Pt at 2.87 Å", "Zr2": "5 Pt (2 at 2.87, 1 at 2.95 and 2 at 2.96 Å) and 10 Zr (4 at 3.37, 4 at 3.45 and 2 at 3.54 Å)", "Pt": "9 Zr (6 at 2.87, 1 at 2.95 and 2 at 2.96 Å) and 2 Pt at 3.19 Å"}, "lowest_mixture_of_other_formulas": [{"formula": "Zr2Pt", "space_group": "I4/mcm", "share_of_atoms": 0.75, "formation_energy_eV_per_atom": -0.825, "structure_is_by_analogy": true}, {"formula": "ZrPt", "space_group": "Cmcm", "share_of_atoms": 0.25, "formation_energy_eV_per_atom": -1.207, "structure_is_from": "the Materials Project"}], "energy_above_that_mixture_meV_per_atom": 16}, "measured": ["The measured Debye temperature is 190 K, from the heat capacity, on a polycrystal (Renosto et al., arXiv:1809.05008, 2018).", "The measured superconducting critical temperature is 6.3 K, by magnetic susceptibility, on a powder (Shang et al., arXiv:2207.00145, 2022).", "The measured Sommerfeld coefficient is 21.5 mJ/K² per mole of formula units, from the heat capacity, on a polycrystal (Renosto et al., arXiv:1809.05008, 2018).", "Measured: Sommerfeld coefficient 2.69 mJ/(K² mol of atoms) (from the heat capacity, on a polycrystal)."], "notes_on_the_results": {"notes": ["The relaxed crystal is itself among the listed phases, one from the Materials Project, and the Materials Project or the COD lists a sample in its space group.", "No lower state came from starting with parallel or opposed spins."]}, "run_times": {"relaxation_and_ground_state": ["Our DFT code, r²SCAN single point, 11 runs (16 atoms): from 12 s (175 k-points, light settings) to 61 s (175 k-points, spin-polarised, light settings) on 4 vCPUs, summing to 4.9 min.", "Our DFT code, r²SCAN single point, 7 runs (spin-polarised, light settings): from 15 s (16 atoms, 175 k-points) to 1.9 min (32 atoms, 100 k-points) on 16 vCPUs (AMD EPYC), summing to 3.8 min.", "Our DFT code, r²SCAN relaxation, 2 runs (16 atoms): 13 s (175 k-points, 6 steps) and 17 s (324 k-points, 4 steps) on 16 vCPUs (AMD EPYC).", "Our DFT code, r²SCAN single point with band energies (16 atoms, 200 k-points, bands at 78 k-points): 12 s on 16 vCPUs (AMD EPYC).", "Our DFT code, r²SCAN single point with density of states (16 atoms, 96 k-points, 768-point k-mesh for the density of states): 9 s on 16 vCPUs (AMD EPYC).", "Our DFT code, r²SCAN+SOC single point with density of states (16 atoms, 96 k-points, 768-point k-mesh for the density of states): 45 s on 16 vCPUs (AMD EPYC).", "Together these used 1.8 vCPU-hours."]}}